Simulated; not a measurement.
{"property": "core-level binding energies and their shifts (XPS)", "surface": "bare Si(100), with buckled dimers (p(2×2))", "species": "SiCl2 (silicon dichloride), after a reaction on the surface. It is split into ClSi (bonded to the surface's Si) and Cl (bonded to the surface's Si). Within the adsorbate 1 Si–Cl bond opened.", "structure_from": "r²SCAN+rVV10 in our DFT code relaxed it, after a search with a learned potential. That search was for the whole adsorbate and met this product on the way, so other products may lie lower, and the barrier to it wasn't calculated. In that functional it lies at -3.06 eV from the clean slab and the free adsorbate.", "series": ["Core levels of the products of the adsorption of SiCl2 on Si(100), changing how the surface is ended"], "slab": "The slab was cut from the bulk crystal, with 7 atomic layers and an H-capped back. The lowest 2 layers and their H are held. Here its cell has 57 Si, 16 H and 2 Cl in all, on 1.18 nm², which makes 0.85 of the added species per nm². The p(2×2) buckling stands in for the real face's closely related c(4×2).", "definition": "A binding energy is the energy that takes one electron out of that atom's core shell, with the other electrons relaxed and the nuclei held, as in the main line of an X-ray photoelectron spectrum (XPS). It counts from the clean face's vacuum level, with the substrate's own lines held where they are on the clean face, as spectra are aligned in practice. A measured spectrum counts from the sample's Fermi level, and so lies several eV lower, so it's the distances between the lines here, the substrate's included, that compare with one. A shift is this line less the other, so that a positive one is a higher binding energy. Its initial-state part is the change in the depth of the shell's Kohn–Sham level without a hole, and its final-state part is the rest, which is negative where the hole is better screened. Satellites, multiplets and vibrations are left out.", "method": "Plane-wave PAW DFT in VASP 6.6.1, in r²SCAN, HSE06 and PBEsol, all on that one structure, with a cutoff of 450 eV, real-space projectors, Gaussian smearing of 0.05 eV, a shifted 2×2 mesh, and the Coulomb kernel cut off across the vacuum. The PAW files are Si_GW, H and Cl_GW. Each energy is the difference of two self-consistent total energies, with and without the hole (ΔSCF). The hole is spherical and has no spin, and the rest of the core is frozen. The runs have no spin. The electron leaves the slab. Our own classical correction turns the thin slab, with a hole in every cell, into a thick solid with one hole. It treats the hole as a charge in a layered dielectric (after Komsa and Pasquarello, Phys. Rev. Lett. 110, 095505, 2013), whose permittivity is the slab's own answer to a field in r²SCAN. With a hole the bands' fillings are held, with few or no empty bands, so VASP's warnings of too few bands and of their order are expected. The energy is minimised until a step gains under 3 meV, or for at most 16 steps (twice, if those still gain over 30), in PBEsol from the ground state's orbitals, and then in each other functional from the last one's. That aims at the state which grows out of the ground state, though where the hole pulls an empty level down, electrons can drift into it. HSE06 took one point of that mesh, plus r²SCAN's change from there to the whole mesh. Charges are Bader's, from critic2, and count the hole's own. They're only a rough guide to a shift, since a hole makes its atom's basin swell, and the border between two atoms of one element moves easily. So a species' gain of Bader electrons overstates what the hole draws from the slab, most of all where its atom is bonded to the surface. A bond here is a distance within about 0.4 Å of the sum of two covalent radii.", "scale": "The calculation gives only differences, so each functional is made to match one measured line of each element, which no shift depends on: Si 2p3/2 at 107.1 eV in SiH4 gas (our estimate from the 107.3 eV that Ozaki et al., 2016 give for Si 2p, which we take for the doublet's centre); Cl 2p3/2 at 207.39 eV in HCl gas (as given by Beach, 1985).", "known_errors": "Our lab check was on bare and ended faces of Si, Ge, diamond and SiC, small organic molecules on Si and Ge, and bare III–V faces. r²SCAN missed 31 measured shifts between two lines of one element in one sample by 0.12 eV on average, or 25% of their mean size (HSE06 by 0.12 eV and PBEsol by 0.14 eV), and by 0.6 at most, and had the right sign in 24 of the 25 of 0.2 eV or more. It missed 6 distances between lines of unlike elements by 0.17 eV on average, or 0.06% (HSE06 by 0.16 eV and PBEsol by 0.24 eV), and by 0.3 at most. In a change of those from one species or surface to another it missed by 0.23 eV, or 25% of the changes' mean size. That met our own marks. It had no case like this one, with such a species on this sort of substrate, so these values' errors may be larger. On the molecules by which we chose the PAW files, r²SCAN's shifts differed on average from those of all-electron PySCF, whose whole core relaxes, by 0.18 eV for Si (7%; 6 molecules; 0.11 eV in the final-state part alone) and 0.09 eV for Cl (3%; 7 molecules; 0.03 eV in the final-state part alone). In tests on a few insulators and semiconductors, a line moved by 0.03 eV on average and 0.16 at most with the holes twice as far apart, at the same coverage (21 holes, in PBEsol); by 0.03 eV on average and 0.10 at most with a thicker slab (9 holes, in PBEsol); by 0.01 eV on average and 0.08 at most with a finer k-mesh (15 holes, in PBEsol); by 0.03 eV on average and 0.13 at most with a cutoff of 600 eV and exact projectors (9 holes, in r²SCAN). No shift of a surface species from a free molecule was checked against measurements, and such a one also has the error of the face's vacuum level. The lines are for this coverage, and include the field of the species in the other cells. In three PBEsol tests outside metals, a quarter of the coverage moved a line by 0.14 to 0.37 eV, or 14 to 27% of the species' change to the vacuum level. A line also depends on its structure: bonds 0.02 Å shorter moved one molecule's Hf 4f by 0.22 eV.", "substrate": {"about": "Its own lines are of a hole on one atom near the clean slab's middle, which is only 4 Å under its outermost atoms, moved by their initial-state shifts to the mean of that element's atoms there.", "binding_energy_eV": {"Si 2p3/2": {"r²SCAN": 104.24, "HSE06": 104.29, "PBEsol": 104.34}}, "standard_deviation_of_those_atoms'_levels_in_r²SCAN_eV": {"Si": 0.17}, "electronic_permittivity_in_the_slab's_middle_in_r²SCAN": 12.3, "change_of_the_vacuum_level_from_the_clean_face's_in_r²SCAN_eV": 0.05}, "lines": [{"line": "Si 2p3/2", "atom": "Si1", "which_is": "Si in ClSi, bonded to Cl, and to 3 Si of the surface", "atoms_like_it_with_itself": 1, "bond_lengths_ang": {"Cl": [2.07], "surface Si": [2.34, 2.38, 2.59]}, "height_over_the_clean_face's_outermost_heavy_atom_ang": 0.9, "binding_energy_eV": {"r²SCAN": 105.56, "HSE06": 105.7, "PBEsol": 105.53}, "shifts": [{"from": "the substrate's own line", "eV": {"r²SCAN": 1.31, "HSE06": 1.4, "PBEsol": 1.19}, "initial-state_part_in_r²SCAN_eV": 1.32, "final-state_part_in_r²SCAN_eV": -0.01}, {"from": "free SiCl2's Si bonded to 2 Cl", "eV": {"r²SCAN": -3.67, "HSE06": -3.73, "PBEsol": -3.7}, "initial-state_part_in_r²SCAN_eV": -0.17, "final-state_part_in_r²SCAN_eV": -3.5}], "in_r²SCAN": {"bader_charge_without_and_with_the_hole_e": [0.64, -0.07], "species'_gain_of_bader_electrons_with_the_hole": 1.38, "correction_for_the_hole's_images_already_included_eV": 2.28}}, {"line": "Cl 2p3/2", "atom": "Cl2", "which_is": "Cl, bonded to Si of the surface", "atoms_like_it_with_itself": 1, "bond_lengths_ang": {"surface Si": [2.08]}, "height_over_the_clean_face's_outermost_heavy_atom_ang": 1.6, "binding_energy_eV": {"r²SCAN": 204.03, "HSE06": 203.98, "PBEsol": 203.96}, "shifts": [{"from": "free SiCl2's Cl bonded to Si", "eV": {"r²SCAN": -2.11, "HSE06": -2.12, "PBEsol": -2.19}, "initial-state_part_in_r²SCAN_eV": -0.17, "final-state_part_in_r²SCAN_eV": -1.94}], "in_r²SCAN": {"bader_charge_without_and_with_the_hole_e": [-0.76, -0.03], "species'_gain_of_bader_electrons_with_the_hole": 0.21, "correction_for_the_hole's_images_already_included_eV": 2.57}}, {"line": "Cl 2p3/2", "atom": "Cl3", "which_is": "Cl in ClSi, bonded to Si", "atoms_like_it_with_itself": 1, "bond_lengths_ang": {"Si": [2.07]}, "height_over_the_clean_face's_outermost_heavy_atom_ang": 1.4, "binding_energy_eV": {"r²SCAN": 204.35, "HSE06": 204.33, "PBEsol": 204.26}, "shifts": [{"from": "free SiCl2's Cl bonded to Si", "eV": {"r²SCAN": -1.78, "HSE06": -1.77, "PBEsol": -1.89}, "initial-state_part_in_r²SCAN_eV": 0.44, "final-state_part_in_r²SCAN_eV": -2.22}], "in_r²SCAN": {"bader_charge_without_and_with_the_hole_e": [-0.75, -0.05], "species'_gain_of_bader_electrons_with_the_hole": 0.58, "correction_for_the_hole's_images_already_included_eV": 2.49}}, {"line": "Si 2p3/2", "atom": "Si4", "which_is": "surface Si bonded to 4 Si, and to Si of the species", "atoms_like_it_with_itself": 1, "bond_lengths_ang": {"Si": [2.34, 2.36, 2.39, 2.41], "species Si": [2.59]}, "height_over_the_clean_face's_outermost_heavy_atom_ang": -1.7, "binding_energy_eV": {"r²SCAN": 104.39, "HSE06": 104.42, "PBEsol": 104.47}, "shifts": [{"from": "the substrate's own line", "eV": {"r²SCAN": 0.14, "HSE06": 0.13, "PBEsol": 0.13}, "initial-state_part_in_r²SCAN_eV": 0.16, "final-state_part_in_r²SCAN_eV": -0.02}], "in_r²SCAN": {"bader_charge_without_and_with_the_hole_e": [-0.37, -1.41], "correction_for_the_hole's_images_already_included_eV": 2.29}}, {"line": "Si 2p3/2", "atom": "Si5", "which_is": "surface Si bonded to 3 Si, and to Si of the species", "atoms_like_it_with_itself": 2, "bond_lengths_ang": {"Si": [2.4, 2.41, 2.41], "species Si": [2.38]}, "height_over_the_clean_face's_outermost_heavy_atom_ang": -0.4, "binding_energy_eV": {"r²SCAN": 104.52, "HSE06": 104.63, "PBEsol": 104.59}, "shifts": [{"from": "the substrate's own line", "eV": {"r²SCAN": 0.28, "HSE06": 0.34, "PBEsol": 0.25}, "initial-state_part_in_r²SCAN_eV": 0.41, "final-state_part_in_r²SCAN_eV": -0.13}], "in_r²SCAN": {"bader_charge_without_and_with_the_hole_e": [-0.04, -1.08], "correction_for_the_hole's_images_already_included_eV": 2.29}}, {"line": "Si 2p3/2", "atom": "Si6", "which_is": "surface Si bonded to 3 Si, and to Cl of the species", "atoms_like_it_with_itself": 1, "bond_lengths_ang": {"Si": [2.35, 2.35, 2.4], "species Cl": [2.08]}, "height_over_the_clean_face's_outermost_heavy_atom_ang": -0.4, "binding_energy_eV": {"r²SCAN": 105.08, "HSE06": 105.16, "PBEsol": 105.1}, "shifts": [{"from": "the substrate's own line", "eV": {"r²SCAN": 0.84, "HSE06": 0.87, "PBEsol": 0.76}, "initial-state_part_in_r²SCAN_eV": 0.64, "final-state_part_in_r²SCAN_eV": 0.2}], "in_r²SCAN": {"bader_charge_without_and_with_the_hole_e": [0.54, -0.51], "correction_for_the_hole's_images_already_included_eV": 2.33}}], "agreement_of_the_functionals": {"shifts_whose_sign_they_agree_on": 7, "shifts_whose_sign_they_disagree_on": 0, "their_mean_span": "0.10 eV, or 7% of the shifts' mean size"}, "clean_face's_top_atoms'_binding_energies_in_r²SCAN_eV": ["Si bonded to 3 Si, 0.0 Å deep: 103.74", "Si bonded to 4 Si, 1.5 Å deep: 104.27", "Si bonded to 3 Si, 0.7 Å deep: 104.46"], "structure": {"about": "In Å, with z along the outward normal. The atoms with lines are numbered, and the rest of the species and the slab's nearest atoms follow.", "cell_ang": [[10.872, 0.0, 0.0], [0.0, 10.872, 0.0], [0.0, 0.0, 21.0]], "atoms": ["Si1 0.00 0.00 0.00", "Cl2 1.35 -4.01 0.75", "Cl3 -1.48 1.34 0.54", "Si4 0.03 -0.02 -2.59", "Si5 1.90 0.70 -1.25", "Si6 0.89 -3.56 -1.23", "Si 1.38 -1.38 -3.92", "Si -0.77 -1.83 -1.25", "Si -0.20 -5.32 -2.33", "Si 2.68 -2.53 -2.35", "Si -1.47 1.47 -3.64", "Si 2.73 2.73 -2.23", "Si 3.60 -0.96 -0.81", "Si 3.97 1.44 -3.79", "Si -1.41 -3.97 -3.82", "Si 5.18 0.05 -2.29", "Si -2.81 2.94 -2.32"]}, "run_times": ["the ground state of a slab in VASP, in PBEsol and then r²SCAN, with its answer to a field (75 atoms): 364 s on 16 vCPUs (AMD EPYC).", "the ground state of a slab in VASP, in PBEsol and then r²SCAN and then HSE06 (75 atoms): 357 s on 16 vCPUs (AMD EPYC).", "a core hole of a slab in VASP, in PBEsol and then r²SCAN, 6 runs (75 atoms): 154 to 367 s each on 16 vCPUs (AMD EPYC).", "a core hole of a slab in VASP, in PBEsol and then r²SCAN and then HSE06, 6 runs (75 atoms): 263 to 384 s each on 16 vCPUs (AMD EPYC, Intel Xeon)."]}